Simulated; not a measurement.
{"formula": "K2Te2", "space_group": "P6_3/mmc", "property": "lattice thermal conductivity", "of": {"temperature_K": 600}, "method": {"name": "the phonons' Boltzmann equation with three-phonon, four-phonon and isotope scattering, and wave-like tunnelling between branches, on forces from r²SCAN+rVV10", "program": "The DFT code, phono3py 4.13 and FourPhonon 1.3, with our own scripts for the force constants", "known_error": "In our tests near 300 K, some in PBEsol, crystals that were too anharmonic for this method or had imaginary modes came out at 0.3 to 4 times the measured value."}, "notes": ["An element's sites are numbered in the order in which the structure lists them.", "Wavevectors q are in the reciprocal axes of the conventional cell.", "The values leave out spin–orbit coupling.", "The remaining notes are on the crystal's structure and ground state.", "A real form can lie above another if it is made at high pressure or temperature. DFT can also misrank two forms, as r²SCAN puts rutile above anatase, and hcp Co above bcc.", "Without spin–orbit coupling, a narrow gap in r²SCAN+rVV10 of a compound of Sb, Te, Hg or Tl can be too wide as well as too narrow.", "With spin–orbit coupling a gap in r²SCAN+rVV10 is usually too narrow, so it needn't be nearer the real one than the gap without."], "caution": "Some of these results are doubtful; see the notes after them.", "values": {"conductivity_W_per_m_K": null}, "structure": {"cell": {"a": 5.557, "c": 12.147}, "sites": [["K", "2a", 0, 0, 0], ["K", "2c", "1/3", "2/3", 0.25], ["Te", "4f", "1/3", "2/3", 0.6342]], "relaxed_in": "r²SCAN+rVV10", "starting_structure": "a calculated one from the Materials Project"}, "ground_state": {"method": "r²SCAN+rVV10", "program": "dft", "energy_above_hull_meV_per_atom": 17, "magnetic_order": "none"}, "notes_on_the_results": {"notes": ["The conductivity isn't settled, since in displacements as large as thermal motion's at 600 K the cubic forces are 41.4% of the harmonic ones, and we trust force constants of the lattice at rest only up to 30%. The fitted force constants give no imaginary phonon.", "Its phonons' widths are on average 17.1% of their frequencies, counting none as over 100%, where we trust this perturbation theory only up to 8%. The solution itself came to 0.31 W/(m K), as a mean over directions. That and the figures below may be far off, and count as no values. In our tests, crystals that were too anharmonic mostly came out at 0.4 to 0.9 times their measured conductivities, but CuI at 4 times. The force constants were fitted to the forces in 78 randomly displaced supercells, with Born charges found by perturbation theory with r²SCAN.", "By direction, the solution came to 0.33 W/(m K) in the plane of a and b, and 0.28 along c.", "The heat capacity is 1.02 MJ/(m³ K). In displacements as large as classical thermal motion's, the cubic forces are 41% of the harmonic ones. The strongest bonds set that figure, which says little of a loosely held atom. Over all the modes, most of which carry little heat, the phonons' widths are on average 17.1% of their frequencies. Four-phonon collisions make 24% of the scattering of those that carry the heat.", "Half of the heat is carried by phonons below 28 cm⁻¹, and nine tenths below 52, in a spectrum that reaches 176 and whose widest gap runs from 149 to 173. Half is carried by free paths of over 3.3 nm, in modes that hold 2.1% of the heat capacity. Half is carried by phonons that are faster than 1.3 km/s, and half by those that live longer than 2.4 ps. These medians follow whichever modes still carry the heat, so more scattering can raise them.", "By frequency, in steps of 10 cm⁻¹ from zero, the shares of the heat are 11, 26, 18, 21, 12, 5 and 2%, with 3% above 70. By branch, counted from the lowest at each wavevector, the first 6 carry 24, 21, 26, 7, 7 and 4%, and the other 18 together 11%.", "These are the 8 modes with the largest shares of the heat on this mesh of 1,183 wavevectors, each with its number of equivalent wavevectors, its frequency, speed and lifetime, and their joint share: branch 3 at q = (1/13, 0, 0), ×6, 15 cm⁻¹, 2.7 km/s, 14 ps, 6.3%; branch 3 at q = (1/13, 0, 1/7), ×12, 18 cm⁻¹, 2.6 km/s, 5.9 ps, 3.8%; branch 1 at q = (1/13, 0, 0), ×6, 6 cm⁻¹, 1.2 km/s, 45 ps, 3.5%; branch 2 at q = (1/13, 0, 1/7), ×12, 10 cm⁻¹, 1.5 km/s, 15 ps, 3.3%; branch 3 at q = (0, 0, 1/7), ×2, 10 cm⁻¹, 2.4 km/s, 33 ps, 2.8%; branch 1 at q = (1/13, 0, 1/7), ×12, 9 cm⁻¹, 1.4 km/s, 11 ps, 2.0%; branch 1 at q = (1/13, 0, 2/7), ×12, 14 cm⁻¹, 1.4 km/s, 9.5 ps, 1.4%; branch 2 at q = (1/13, 0, 0), ×6, 9 cm⁻¹, 1.6 km/s, 8.5 ps, 1.3%. The modes nearest Γ also stand for the longer waves that the mesh misses, so their shares, and those of the lowest frequencies, depend on the mesh. The four-phonon rates are sampled at random, so the lifetime and share of a mode that is scattered mostly that way can be far off.", "It would be 24% higher without four-phonon scattering, the same with one isotope of each element, and the same by relaxation times, which treat every collision as resisting the flow. Tunnelling between modes gives 32% of it, or 0.10 W/(m K), which is left out of the shares of the heat above. Our own correction for the longest sound waves, which phono3py's mesh samples poorly, gives 7% of the conductivity. In grains of 100 nm, whose walls scatter every phonon, it is 0.29 W/(m K), or 94% as much. That includes 0.10 W/(m K) of tunnelling, which was calculated again with the walls' scattering added to the modes' widths. Of the heat in those grains, tunnelling aside, half is carried below 29 cm⁻¹ and nine tenths below 54, and the lowest three branches carry 69%. With tunnelling, the conductivity within such a grain is 0.31 W/(m K) along a, 0.31 along b and 0.26 along c. Tunnelling isn't calculated again for the mean values without four-phonon scattering and with one isotope of each element, but is held at 0.10 W/(m K).", "By the fitted force constants, the lowest optical mode at Γ is 35 cm⁻¹, moving the atoms mostly perpendicular to c, with 87% of its kinetic energy on Te and 13% on K (13% on K2); and the lowest mode of the waves that double the cell, at A, is 22 cm⁻¹, moving the atoms mostly perpendicular to c, with 79% of its kinetic energy on Te and 21% on K (12% on K2). Under 40 cm⁻¹ the fit can be off by tens of cm⁻¹, and can hide a weak instability. A mode can be low because its atoms are heavy, so these shares needn't show which atom is held most loosely.", "At 600 K its phonons are strongly damped. Heat then also shifts their frequencies, which is left out, and can change the value by a third or more.", "A separate calculation of its harmonic spectrum, by frozen waves, found no imaginary mode at its own wavevectors.", "The remaining notes are on the crystal's structure and ground state.", "The crystal lies 17 meV per atom above another structure of this formula, one built by analogy with a form of RbTe, in space group Pbam."]}, "run_times": {"this_property": ["Drawing of randomly displaced supercells: 1 s on 4 vCPUs (AMD EPYC).", "r²SCAN+rVV10 single point, 82 runs: from 8 s (24 atoms, 2×2×2 k-mesh) to 23 s (40 atoms, 12 k-points) on 16 vCPUs, summing to 17 min.", "r²SCAN DFPT permittivity and Born charges with their ground state (8 atoms, 108 k-points, further k-points of its own for the field's response): 17 s on 16 vCPUs (AMD EPYC).", "phono3py and FourPhonon, phonon Boltzmann transport with three-phonon scattering and randomly sampled four-phonon processes, after a fit of force constants to given forces (8 atoms, 1,183 three-phonon q-points): 1.8 min on 16 vCPUs (AMD EPYC).", "Together these used 5.2 vCPU-hours."]}}